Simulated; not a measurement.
{"formula": "Tl(NO3)2", "space_group": "P1", "property": "spin–orbit splittings at the band edges", "method": {"name": "r²SCAN with spin–orbit coupling", "program": "dft", "known_error": "In our tests on 11 semiconductors with no atom heavier than tellurium, r²SCAN's split-off energies were typically 5% under the measured ones (in Carrier and Wei, arXiv:cond-mat/0403409), while its gaps are usually too narrow, and its spin splittings have had only one test against measurement (Sakano et al., arXiv:1205.3005)."}, "notes": ["The bands, and so the gap, were made self-consistent with spin–orbit coupling, with no atom moved.", "Coordinates of k are in the reciprocal axes of the conventional cell.", "The remaining notes are on the crystal's structure and ground state.", "The gap in r²SCAN is typically 20 to 30% too narrow, by our tests."], "caution": "The crystal's structure or ground state is in some doubt; see the notes after the results.", "values": {"r²SCAN_gap_without_the_coupling_eV": 2.62, "r²SCAN_gap_with_the_coupling_eV": 2.63, "valence_top_at": "near k = (0.5, 0, 0.46)", "conduction_bottom_at": "zone-boundary point k = (0, 0, 0.5)", "valence_spin_splitting_meV": 1, "valence_spin_splitting_coefficient_α_eV_Å": "under 0.05", "conduction_spin_splitting_meV": 0, "conduction_spin_splitting_coefficient_α_eV_Å": "under 0.05"}, "structure": {"cell": {"a": 5.044, "b": 7.698, "c": 7.822, "alpha": 82.26, "beta": 68.27, "gamma": 68.85}, "sites": [["Tl", "1a", 0, 0, 0], ["Tl", "1a", 0.5113, 0.4704, 0.4539], ["N", "1a", 0.4126, 0.6595, 0.8512], ["N", "1a", 0.3638, 0.2555, 0.1022], ["N", "1a", 1.0375, 0.1703, 0.6477], ["N", "1a", 0.8549, 0.8223, 0.3395], ["O", "1a", 0.2129, 0.1447, 0.7421], ["O", "1a", -0.0172, 0.9412, 0.318], ["O", "1a", 0.1863, 0.7429, 0.7988], ["O", "1a", 0.1394, 0.3939, 0.1358], ["O", "1a", 0.4405, 0.7412, 0.9713], ["O", "1a", 0.3791, 0.1022, 0.0553], ["O", "1a", 0.5936, 0.5084, 0.7886], ["O", "1a", 0.609, 0.2635, 0.1153], ["O", "1a", 0.8177, 1.116, 0.7134], ["O", "1a", 0.772, 0.8037, 0.2084], ["O", "1a", 0.8125, 0.7253, 0.4778], ["O", "1a", 1.0985, 0.2496, 0.4979]], "relaxed_in": "r²SCAN", "starting_structure": "a guess, made by putting other elements into another crystal's structure, and relaxing or resizing it with learned potentials"}, "ground_state": {"method": "r²SCAN", "program": "dft", "energy_above_hull_meV_per_atom": 0, "magnetic_order": "none"}, "notes_on_the_results": {"notes": ["Without the coupling, neither edge is a threefold level that lies clear of the other bands, so no split-off energy is given.", "Spins at the valence edge: the band's two branches lie within 1 meV of each other. Near the zone-boundary point k = (0.5, 0, 0.5) they have no splitting that is linear in k, or one with a coefficient under 0.05 eV Å. The fit gives about 0.021, which is too small to be resolved here.", "Spins at the conduction edge: the band's two branches lie within 1 meV of each other. Near the zone-boundary point k = (0, 0, 0.5) they have no splitting that is linear in k, or one with a coefficient under 0.05 eV Å. The fit gives about 0.023, which is too small to be resolved here.", "The remaining notes are on the crystal's structure and ground state.", "The crystal's relaxation moved far from the starting structure."]}, "run_times": {"this_property": ["r²SCAN+SOC single point with band energies (18 atoms, 45 k-points, with a search for the band edges over many further k-points): 90 s on 16 vCPUs (Intel Xeon)."]}}